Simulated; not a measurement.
{"formula": "NaP15", "space_group": "P-1", "property": "surface energy and band edges", "of": {"face": "(1 -1 0)", "termination": "half a plane of Na, with P at 0.73 Å beneath it as cut"}, "method": {"name": "r²SCAN+rVV10 on a slab, with HSE06 for the band edges that are marked so", "program": "dft", "known_error": "In our tests on ten faces, ionisation energies were on average 0.4 eV off in HSE06 and 0.8 in r²SCAN, and up to 1.1 and 1.7 too low (MgO), and seven faces' affinities 0.3 and 0.4 eV off on average, and up to 0.9 and 1.2; the surface energy is untested."}, "notes": ["Layers, chains or molecules can stay where the learned potential left them, with forces under the limit, so the outer atoms' moves are unsure.", "The cut leaves half of one plane on each side, and a face that ends in a whole plane can have very different values.", "The cut breaks 5.4 Na–P (2.96 to 3.29 Å) bonds per nm², for the two new faces together.", "The slab is bare and stoichiometric. A learned potential (PET-OMat) chose its cut and starting positions, from which r²SCAN+rVV10 relaxed it, with its middle held. A reconstruction may have been missed.", "The remaining notes are on the crystal's structure and ground state.", "The gap in r²SCAN+rVV10 is typically 20 to 30% too narrow, by our tests."], "values": {"surface_energy_J_per_m2": 0.23, "ionisation_energy_eV": 4.96, "electron_affinity_eV": 3.43, "ionisation_energy_hse06_eV": 5.19, "electron_affinity_hse06_eV": 3.15, "gap_at_face_eV": 1.53, "tensile_surface_stress_averaged_over_directions_N_per_m": -0.1, "outer_atoms_move_out_from_slab_middle_A": {"Na": -0.68}}, "structure": {"cell": {"a": 6.965, "b": 9.101, "c": 11.546, "alpha": 92.58, "beta": 100.03, "gamma": 106.96}, "sites": [["Na", "2i", 0.2109, 0.2113, 0.4985], ["P", "2i", 0.0122, 0.3392, 0.9037], ["P", "2i", 0.0221, 0.4446, 0.3361], ["P", "2i", 0.0193, 0.9013, 0.1614], ["P", "2i", 0.1073, 0.9133, 0.3515], ["P", "2i", 0.1054, 0.758, 0.7959], ["P", "2i", 0.2147, 0.5945, 0.2312], ["P", "2i", 0.2582, 0.4796, 0.6703], ["P", "2i", 0.2859, 0.8635, 0.6662], ["P", "2i", 0.3074, 0.9883, 0.0942], ["P", "2i", 0.3119, 0.4533, 0.8631], ["P", "2i", 0.3382, 0.6885, 0.9326], ["P", "2i", 0.3487, 0.8082, 0.3556], ["P", "2i", 0.3765, 0.2377, 0.1354], ["P", "2i", 0.4656, 0.0804, 0.7726], ["P", "2i", 0.4937, 0.7152, 0.6716]], "relaxed_in": "r²SCAN+rVV10", "starting_structure": "a calculated one from the Materials Project", "slab": {"atoms": 96, "thickness_A": 18.6, "surface_cell": {"a": 9.71, "b": 11.55, "gamma": 99.6}}}, "ground_state": {"method": "r²SCAN+rVV10", "program": "dft", "energy_above_hull_meV_per_atom": 0, "magnetic_order": "none"}, "notes_on_the_results": {"notes": ["Another cut of this face gives 0.23 J/m²."]}, "run_times": {"this_property": ["The learned potential PET-OMat, first guess at the structure, which DFT may not use (32 atoms): 10 s on 4 vCPUs (AMD EPYC).", "The learned potential PET-OMat, screening and relaxations of candidate slabs, 4 runs: from 2.7 min (at most 128 atoms, 1 face) to 8.4 min (at most 128 atoms, 15 faces) on 16 vCPUs (AMD EPYC), summing to 17 min.", "r²SCAN+rVV10 relaxation in a fixed cell, 8 runs (cell with vacuum): from 23 s (32 atoms, 6 k-points, 6 steps) to 64 s (96 atoms, 4 k-points, 6 steps) on 16 vCPUs, summing to 5.5 min.", "r²SCAN+rVV10 single point, 15 runs: from 8 s (32 atoms, 3×3×3 k-mesh) to 68 s (96 atoms, 6 k-points, cell with vacuum) on 16 vCPUs, summing to 6.5 min.", "r²SCAN+rVV10 single point with band energies, 6 runs: from 4 s (32 atoms, 18 k-points, bands at 1 k-point) to 2.5 min (96 atoms, 6 k-points, bands at 14 k-points, cell with vacuum) on 16 vCPUs, summing to 7.6 min.", "HSE06 single point with band energies (32 atoms, 18 k-points, bands at 4 k-points): 46 s on 32 vCPUs (AMD EPYC).", "HSE06 single point, 4 runs (cell with vacuum): from 19 s (32 atoms, 4 k-points) to 2.0 min (64 atoms, 4 k-points) on 16 vCPUs, summing to 5.1 min.", "Together these used 12 vCPU-hours.", "These runs were for 4 cuts of its faces together."]}}